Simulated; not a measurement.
{"formula": "La2MnZrS6", "space_group": "P2_1/c", "property": "magnetic ordering temperature, exchange couplings and magnons", "method": {"name": "r²SCAN fit to collinear orders' energies, with a classical Monte Carlo", "program": "The DFT code and UppASD 6.0.2", "known_error": "On insulators in our tests, it came within a quarter of the measured ordering temperature for 8 of 17, and was mostly too high."}, "notes": ["These values belong to the calculated collinear order, which may well not be the real one, and another order would have others.", "The couplings are from the energies of collinear orders, with the relaxed crystal held. 13 runs were made, in cells of up to 40 atoms. The k-meshes have 12 to 24 points.", "The Curie–Weiss temperature is much rougher than an ordering temperature, and can have the wrong sign where couplings compete.", "With the same couplings, quantum spins S would have mean-field and Curie–Weiss temperatures (S + 1)/S times as large as these classical ones.", "For Cr, Mn, Fe and Ni, r²SCAN's couplings are about 1.2 to 2.2 times too strong (judging by Alaei et al., arXiv:2504.15764). Classical spins order too low, which partly hides that in the temperature.", "The remaining notes are on the crystal's structure and ground state.", "r²SCAN can choose the wrong magnetic order, or give one to a crystal that really has none."], "caution": "Some of these results are doubtful; see the notes after them.", "structure": {"cell": {"a": 6.564, "b": 7.227, "c": 11.515, "beta": 123.81}, "sites": [["La", "4e", 0.2122, 0.0958, 0.7467], ["Mn", "2a", 0, 0, 0], ["Zr", "2d", 0.5, 0, 0.5], ["S", "4e", 0.1252, 0.1863, 0.4435], ["S", "4e", 0.2632, 0.6914, 0.4418], ["S", "4e", 0.3657, 0.0314, 0.2472]], "relaxed_in": "r²SCAN", "starting_structure": "a calculated one from the Alexandria database"}, "values": {"neel_temperature_K": null}, "ground_state": {"method": "r²SCAN", "program": "dft", "energy_above_hull_meV_per_atom": 15, "magnetic_order": "antiferromagnetic"}, "notes_on_the_results": {"notes": ["The fit is too poor for any of the figures below to be given as a value. Such a misfit comes from couplings of more than two spins, from orbitals that are filled differently in different orders, or from longer couplings than could be fitted.", "They are fitted to E = −Σ J e·e over pairs of unit vectors, so a positive J favours parallel spins. There are 4 couplings, out to 7.2 Å, which take in those of longer bonds. Of the couplings, 2 are too small to tell from none, and taken as none. The fit misses the energies by 3.3 meV per spin, where those energies span 13 meV per spin. The spins are Mn 5.0 μB, by the orders' net moments.", "The chief couplings in meV, each with the first atom's number of such neighbours and how their spins lie: Mn–Mn −1.80 (4 at 6.80 Å, half opposed), −1.59 (4 at 6.87 Å, half opposed).", "All of one atom's couplings add up to: Mn 0.00 meV. In such a sum each counts as positive where it favours this order. In the model, parallel spins lie 6.8 meV per spin above this order, with the structure held.", "Cooled in UppASD, the model ends in another collinear order, 6.8 meV per spin below this order. In that state the Mn–Mn pairs at 6.80 Å that are parallel in this order have a mean cosine of −1.00, and the Mn–Mn pairs at 6.87 Å that are parallel in this order have a mean cosine of −1.00.", "In a classical Monte Carlo (UppASD) the cooled state orders at 40 K, against 52 K in mean field. That state isn't the collinear order that was calculated. The Curie–Weiss temperature is −52 K.", "The remaining notes are on the crystal's structure and ground state.", "Without a U, the gap in r²SCAN of a compound with moments on an open d shell can be several times too narrow."]}, "run_times": {"this_property": ["r²SCAN single point, 12 runs (spin-polarised): from 8 s (20 atoms, 24 k-points) to 38 s (40 atoms, 12 k-points) on 16 vCPUs (AMD EPYC), summing to 3.7 min.", "r²SCAN single point (20 atoms, 24 k-points, spin-polarised): 29 s on 4 vCPUs (AMD EPYC).", "UppASD, classical Heisenberg Monte Carlo temperature scan with the model's ground state (4 spins and 16 couplings per cell, supercells of some thousands of spins): 23 s on 16 vCPUs (AMD EPYC).", "Together these used 68 vCPU-minutes."]}}